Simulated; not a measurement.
{"formula": "SrCdMn2F8", "space_group": "Cmmm", "property": "band gap", "method": {"name": "HSE06, without phonons or spin–orbit coupling", "program": "dft"}, "notes": ["Whether the gap is direct is judged in the zone of the magnetic cell, which is twice as large as the crystal's primitive cell and folds its bands.", "Excitations within a partly filled d shell can absorb light far below this gap.", "The remaining notes are on the crystal's structure and ground state.", "r²SCAN+U can choose the wrong magnetic order, or give one to a crystal that really has none."], "structure": {"cell": {"a": 7.18, "b": 7.278, "c": 6.954}, "sites": [["Sr", "2a", 0, 0, 0], ["Cd", "2d", 0, 0, 0.5], ["Mn", "4l", 0, 0.5, 0.257], ["F", "4i", 0, 0.3263, 0], ["F", "4j", 0, 0.3113, 0.5], ["F", "8o", 0.2107, 0, 0.2657]], "relaxed_in": "r²SCAN+U (U = 1.7 eV on Mn)", "starting_structure": "a calculated one from the Alexandria database"}, "values": {"band_gap_eV": 4.11, "gap_type": "indirect", "least_direct_gap_eV": 4.39, "sizes_of_the_largest_moments_within_atomic_spheres_μB": {"Mn": 4.25}}, "ground_state": {"method": "r²SCAN+U", "program": "dft", "energy_above_hull_meV_per_atom": 65, "band_gap_eV": 2.96, "magnetic_order": "antiferromagnetic"}, "notes_on_the_results": {"on_the_method": {"known_error": "We have no test on such salts of divalent manganese, and in our tests on ten ionic halides without moments, to which it gave 4 to 6 eV, HSE06 was 1.1 to 2.6 eV narrower than the measured band gap."}}, "run_times": {"this_property": ["HSE06 single point with band energies (24 atoms, 3×3×3 k-mesh, bands at 5 k-points, spin-polarised): 2.1 min on 16 vCPUs (Intel Xeon)."]}}